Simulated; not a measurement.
{"formula": "AgI", "space_group": "P6_3mc", "property": "the gap and the moments in a hybrid functional", "method": {"name": "a hybrid functional, starting from the crystal as relaxed in r²SCAN+rVV10", "program": "dft", "settings": {"hybrid": "PBE0"}, "run_in": "PBE0", "as_run": ["The DFT code calculated the crystal as relaxed in r²SCAN+rVV10, with no atom moved, in PBE0, which has 25% exact exchange at every range, with the rest of exchange and correlation from PBE."], "in_general": "Bands and any moments are made self-consistent in the hybrid from the ground state's magnetic order, with atoms held and without spin–orbit coupling. The less a crystal screens, the more exact exchange it needs. In our tests against 125 nonmagnetic solids' measured gaps, HSE06 was mostly nearer where PBE0 gave under 5 eV, which averaged 0.5 too wide. PBE0 was nearer above. Beyond 6.5 eV both fell short. The DFT code gives the levels and the moments, and our own scripts find the band edges among them.", "caveats": ["Spin–orbit coupling, which is left out, may narrow this gap. In our tests on 207 iodides, pooled over methods from PBE and r²SCAN to hybrids and G₀W₀, it took 0.2 eV off the gap in the median, and up to 0.5."]}, "notes": ["The DFT code calculated the crystal as relaxed in r²SCAN+rVV10, with no atom moved, in PBE0, which has 25% exact exchange at every range, with the rest of exchange and correlation from PBE."], "values": {"band_gap_by_PBE0_in_eV": 3.19}, "structure": {"cell": {"a": 4.605, "c": 7.538}, "sites": [["Ag", "2b", "1/3", "2/3", 0], ["I", "2b", "1/3", "2/3", 0.3742]], "relaxed_in": "r²SCAN+rVV10", "starting_structure": "a measured one from the Crystallography Open Database"}, "notes_on_the_results": {"notes": ["Band gap (PBE0): 3.19 eV, direct, at Γ. Spin–orbit coupling, which is left out, may narrow this gap. In our tests on 207 iodides, pooled over methods from PBE and r²SCAN to hybrids and G₀W₀, it took 0.2 eV off the gap in the median, and up to 0.5. r²SCAN+rVV10's own gap is 1.79 eV, and direct."]}, "run_times": {"this_calculation": ["PBE0 single point with band energies (4 atoms, 75 k-points, bands at 1 k-point): 8 s on 16 vCPUs (AMD EPYC)."]}}